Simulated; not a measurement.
{"formula": "PrScO3", "space_group": "Pnma", "property": "the electronic and static permittivities, Born charges and optical vibrations at Γ", "method": {"name": "the dielectric response, starting from the crystal as relaxed in PBE+D3", "program": "our DFT code", "run_in": "PBE+D3", "as_run": ["Our DFT code calculated the response to a field and the vibrations at Γ by perturbation theory in PBE+D3, for the relaxed crystal."], "by_quantity": ["birefringence: PBE+D3, of the electrons alone, at long wavelengths; in size", "refractive index: PBE+D3, of the electrons alone, at long wavelengths"], "in_general": "Perturbation theory gives the electronic permittivity and, except in most magnets, the Born charges. Where it can't take the ground state's functional, another stands in. Harmonic vibrations give the ions' part. Against measurements, r²SCAN's electronic permittivity was typically 5% off (HSE06's 2%), at worst 31% high or 66% low, and the top frequency 3%. Across 120 crystals, r²SCAN's static permittivity was typically 4% off below 20, and 21% above. Our DFT code gives the electrons' response and force constants. A repeat uses VASP. Our own scripts take slopes where runs give only forces or Berry phases, impose symmetry and sum rules, find the modes, and apply Gonze and Lee's formulas.", "caveats": ["Our PAW files hold the 4f electrons of Pr in the core, as those of a trivalent ion, so its 4f moments and levels are left out unless a method treats that shell by name."]}, "notes": ["Our DFT code calculated the response to a field and the vibrations at Γ by perturbation theory in PBE+D3, for the relaxed crystal."], "values": {"electronic_permittivity": 4.93, "static_permittivity": 25.6, "refractive_index": 2.221, "birefringence": 0.059, "lowest_optical_vibration_at_Γ_in_cm⁻¹": 91, "highest_vibration_at_Γ_without_the_longitudinal_shift_in_cm⁻¹": 657, "highest_vibration_at_Γ_with_the_longitudinal_shift_in_cm⁻¹": 657}, "structure": {"cell": {"a": 5.812, "b": 8.049, "c": 5.611}, "sites": [["Pr", "4c", 0.0541, 0.25, 0.4854], ["Sc", "4a", 0, 0, 0], ["O", "4c", 0.4633, 0.25, 0.6044], ["O", "8d", 0.2019, 0.5553, 0.701]], "relaxed_in": "PBE+D3", "starting_structure": "a measured one from the Crystallography Open Database"}, "notes_on_the_results": {"notes": ["Electronic permittivity ε∞, with the ions held: 4.97 along a, 4.78 along b and 5.05 along c, with a mean of 4.93. Well below the gap and above the vibrations, the mean gives a refractive index of 2.221, and the birefringence is 0.059.", "Born charges in e, as means over directions: Pr +4.02 (principal values +3.71, +3.96 and +4.39), Sc +4.06, O1 −2.71 (principal values −3.22, −2.90 and −2.02), O2 −2.68 (principal values −3.36, −2.49 and −2.20).", "Static permittivity, with the ions free and the cell held: 23.9 along a, 25.4 along b and 27.5 along c, with a mean of 25.6. Of the 20.7 that the ions add to the mean, 3.73 comes from the vibration at 168 cm⁻¹ (kinetic energy 54% O, 31% Pr and 15% Sc), 3.45 from that at 151 cm⁻¹ (64% O, 22% Pr and 14% Sc) and 2.14 from that at 192 cm⁻¹ (38% O, 37% Pr and 25% Sc). The lowest vibration that adds 0.1 or more is at 104 cm⁻¹ (82% Pr and 14% Sc), and adds 0.18. The polar vibrations' mean frequency, weighted by what each adds and taken over inverse squares, is 206 cm⁻¹.", "Optical vibrations at Γ, without the longitudinal shift, run from 91 to 657 cm⁻¹, and number 57. The lowest one's kinetic energy is 83% Pr and 12% O, and the highest one's 100% O. With the field that a long polar wave brings, the polar vibrations reach 640 cm⁻¹ at most, so the highest frequency is still the 657 of one that isn't polar."]}, "run_times": {"this_calculation": ["Our DFT code, PBE+D3 DFPT Γ-point phonons, permittivity and Born charges with their ground state (20 atoms, 36 k-points, 144-point k-mesh for the field's response in a reduced basis): 84 s on 16 vCPUs (AMD EPYC)."]}}